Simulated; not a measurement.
{"formula": "MoS2", "space_group": "P6_3/mmc", "property": "point defect", "of": {"defect": "Ta on Mo's site"}, "method": {"name": "DD-RSH-CAM supercell at one k-point, with the atoms relaxed from where r²SCAN+rVV10 left them after a search in PBEsol, and corrected for its size, with r²SCAN+rVV10's changes of energy in a larger supercell of 114 atoms", "program": "VASP 6.6.1, with our DFT code for the band gap and the permittivities, and pydefect 0.10.1 for the correction", "known_error": "Four deep acceptors' levels were 0.4 to 1.2 eV deeper than measured; those tests had no larger supercell and no relaxation in the hybrid."}, "notes": ["Charges from +1 to −1 were calculated, in a supercell of 54 atoms whose images lie 9.5 Å apart. There, at one mean-value k-point, away from Γ, VASP relaxed nine defect structures with PBEsol, and then, with r²SCAN+rVV10, the best at each charge that the defect held. A relaxation stops, often at its first step in the second functional, once it is predicted to gain under 4 meV more in the first or 8 meV in the second, and that gain is counted. One that runs out of steps may have up to 50 meV left. The size correction (after Kumagai and Oba) uses a static permittivity of 5.6 to 14.8 by axis.", "Where Ta has a partly filled d or f shell, its levels are less sure, since its starting structures and spins are r²SCAN's, and a hybrid too can misplace such a shell.", "Only the nearest neighbours are listed, so longer bonds may be left out."], "caution": "Some of these results are doubtful; see the notes after them.", "values": {"host_band_gap_eV": 1.39, "stable_charges": [0, -1], "transition_levels": [{"charges": "0/-1", "above_valence_band_eV": null, "below_conduction_band_eV": null}]}, "structure": {"cell": {"a": 3.176, "c": 12.514}, "sites": [["Mo", "2b", 0, 0, 0.25], ["S", "4f", "1/3", "2/3", 0.1258]], "relaxed_in": "r²SCAN+rVV10", "starting_structure": "a calculated one from the Materials Project"}, "ground_state": {"method": "r²SCAN+rVV10", "program": "our DFT code", "energy_above_hull_meV_per_atom": 5, "magnetic_order": "none"}, "notes_on_the_results": {"notes": ["The perfect crystal gains by a distortion that a defect or a carrier set off in another calculation, so it is probably unstable at 0 K, and these numbers are for the undistorted form.", "VASP then relaxed the perfect cell and three of the defect's structures in DD-RSH-CAM, on the same lattice but without dispersion forces. The perfect cell's atoms moved by up to 0.03 Å, which gained 0.23 eV, and the defect's structures were given the same moves beforehand. The valence-band top is the perfect cell's highest level, moved by r²SCAN's step from its k-point to the true top. The gap of 1.39 eV is DD-RSH-CAM's by our DFT code on r²SCAN's structure, less the 0.08 eV by which relaxing narrowed it at the cell's k-point. DD-RSH-CAM's share of exact exchange falls from 100% at short range to 8% at long range, which is the inverse of the crystal's electronic permittivity, and is half way between at 0.3 Å. Where a band edge is made of d levels whose shell isn't full, DD-RSH-CAM's gap can be far too wide: by 1 to 3 eV in the monoxides from MnO to NiO (Liu et al., 2020, J. Phys.: Condens. Matter 32, 015502). In our tests it is 0.7 eV too wide in TiO₂, whose shell is empty, and in LiCoO₂, whose cobalt has no moment, it is 6.5 eV where HSE06 gives 4.2.", "A carrier is widely spread in the hybrid. In so small a cell its exchange with itself and the size correction then make its level too deep, so that isn't settled. In our tests such acceptors came out 0.15 to 0.35 eV deeper than measured.", "With r²SCAN+rVV10, VASP also relaxed the states that are stable or nearly so in a larger supercell, of 114 atoms whose images lie 13.8 Å apart, and corrected them likewise. That changed their energies by −0.04 eV at +1, −0.05 eV at 0 and −0.07 eV at −1. DD-RSH-CAM wasn't run in that cell, and its energies at those charges are given the same changes.", "As the Fermi level rises through the gap, the defect's charge goes from 0 to −1. (0/−1) isn't settled, and came out 0.22 eV above the valence-band top and 1.17 eV below the conduction-band bottom. No positive state was found to be stable in the gap (though the crossing (+1/0) lies only 0.09 eV inside the valence band).", "Counting from the valence-band top, the study from r²SCAN+rVV10's energies, in HSE06's gap of 1.4 eV, has (0/−1) shallow, about 0.091 eV from the valence-band top by a hydrogen-like model.", "At a charge of 0, with one unpaired electron and 72% of the atoms' spin on seven Mo, it has 6 S at 2.42 Å, where Mo had 6 S at 2.39 Å. At a charge of −1, it has 6 S at 2.43 Å, where Mo had 6 S at 2.39 Å.", "The defect's own relaxation in DD-RSH-CAM gained 0.00 eV at +1, 0.00 eV at 0 and 0.00 eV at −1. At a charge of 0 a carrier has a wide orbital, which in so small a cell gains up to 0.16 eV too much by exchange with itself, so it may be bound that much less.", "The following capture's numbers are only for information, and aren't settled, since its level isn't. At a charge of 0 the defect can capture an electron from the conduction-band bottom, which frees 1.17 eV. The atoms then move, by 1.2 amu^½ Å in mass-weighted distance, and give 0.01 eV to phonons, so the emission peaks at 1.16 eV. They relax too little within the cell for the phonons' energy to be told from noise, but by a classical estimate the band is 0.06 eV wide at half its height at 300 K. As it came, that energy is 41 meV, for a Huang–Rhys factor of 0.4, which is only for information. The two states' parabolas cross 22.8 eV up, which is the classical barrier to capture without light. Any error in DD-RSH-CAM's gap passes into these energies.", "The remaining notes are on the crystal's structure and ground state.", "The crystal lies 5 meV per atom above another structure of this formula, a measured one (COD 1531960) in space group P6_3/mmc too but with its atoms arranged differently.", "At its size, the gap in r²SCAN+rVV10 is typically 20 to 40% too narrow, by our tests, and can be under half the real one."]}, "run_times": {"this_property": ["Our DFT code, r²SCAN DFPT permittivity and Born charges with their ground state (6 atoms, 243 k-points, 243-point k-mesh for the density and further k-points of its own for the field's response): 10 s on 4 vCPUs (AMD EPYC 9R45).", "Our DFT code, RPA@r²SCAN dielectric matrix at one q-point with its ground state (6 atoms, 9 k-points, 981 empty bands, 150 eV screening cutoff): 7 s on 16 vCPUs (AMD EPYC).", "Our DFT code, DD-RSH-CAM single point (6 atoms, 243 k-points): 14 s on 16 vCPUs (AMD EPYC).", "Our DFT code, DD-RSH-CAM's screened stand-in single point with band energies (6 atoms, 243 k-points, bands at 3 k-points): 37 s on 16 vCPUs (AMD EPYC).", "Our DFT code, r²SCAN single point, 2 runs (6 atoms): 3 s (98 k-points) and 3 s (432 k-points) on 4 vCPUs.", "Our DFT code, r²SCAN single point with band energies, 4 runs (6 atoms): from 3 s (98 k-points, bands at 6 k-points) to 6 s (243 k-points, bands at 4 k-points) on 4 vCPUs, summing to 18 s.", "Our DFT code, HSE06 single point with band energies (6 atoms, 243 k-points, bands at 3 k-points): 27 s on 16 vCPUs (AMD EPYC).", "Our DFT code, r²SCAN DFPT Γ-point phonons, permittivity and Born charges with their ground state (6 atoms, 243 k-points, 243-point k-mesh for the density and further k-points of its own for the field's response): 13 s on 16 vCPUs (AMD EPYC).", "pydefect, finite-size charge corrections, 15 runs: 2 to 4 s each on 4 vCPUs, summing to 44 s.", "Its runs, timed or not, include those on the perfect crystal, and the semilocal search for the defect's structures."]}}